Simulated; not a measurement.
{"material": "P4/mmm FePt(100) on P6/mmm YGa₂(11-20)", "family": "joints between two conductors", "design": {"substrate": "YGa2", "film": "FePt", "fit": 1}, "method": "One abrupt interface between two stoichiometric slabs in vacuum, at 0 K, with the film strained to the substrate. Indices are on the axes of each space group's standard setting. Each crystal was relaxed beforehand in r²SCAN+rVV10 in VASP. The learned potential PET-MAD ranked its faces and endings, and with D3 chose the arrangement, and but for magnetic metals and some other magnets set the film's thinning and inner displacements and each slab's far face, which DFT holds as they are. r²SCAN+rVV10 in our DFT code (PAW, 480 eV, dipole correction) relaxed up to 6 Å on each side of the interface, and the same atoms of each slab alone, for up to three pairs of endings. The values are those of the pair with the highest work of separation less the cost of its two cuts, which is the potential's less what the bare slabs gain in DFT.", "check_against_measurements": {"summary": "The works were compared with published values for 30 pairs. The 6 pairs of solid elements, whose values rest on estimated surface energies, were 0.27 J/m² off (root mean square), but the 24 of a metal on a carbide, nitride or boride, mostly measured as liquid drops and then raised by 28% (the median by which the solid metals' calculated surface energies exceed their liquids' measured surface tensions), were 1.3 J/m² too high on average, and their differences hardly beat predicting none (1.15 against 1.26 J/m²). The work functions of 41 faces, nearly all of elements, were 0.31 eV off, and 0.11 eV too low on average. Works between other compounds, and the distance, are unchecked. About a fifth of the library was added after this comparison: most of its magnets, ordered alloys and semimetals, every crystal of over 24 atoms, and those with Pr, Nd or a noble gas.", "properties": {"work of separation": {"bar": "missed, with an error in a change of 1.18 J/m², against a bar of 0.45 and 1.44 for predicting no change", "least_change_taken_as_resolved": "1.45 J/m²"}, "contact potential": {"bar": "missed, with an error in a change of 0.41 eV, against a bar of 0.30 and 0.82 for predicting no change", "least_change_taken_as_resolved": "0.45 eV"}}}, "warnings": ["Nothing tests how far the two crystals would react in time, or whether this interface could be grown. Other faces, endings or oxygen contents can give very different values."], "substrate": {"formula": "YGa2", "space_group": "P6/mmm", "lattice_lengths_A": [4.164, 4.164, 4.111], "face": "(11-20)", "cells_in_the_ending": 1, "outer_planes_before_relaxing": "YGa₂, YGa₂ at 2.1 Å", "on_the_relaxed_bare_face": "each element's outermost atom lies at a depth of 0.0 Å for Ga and 0.3 Å for Y", "bare_work_function_eV": 4.39}, "film": {"formula": "FePt", "space_group": "P4/mmm", "lattice_lengths_A": [2.727, 2.727, 3.709], "face": "(100)", "cells_in_the_ending": 1, "outer_planes_before_relaxing": "Pt, Fe at 1.4 Å, Pt at 2.7 Å", "on_the_relaxed_bare_face": "each element's outermost atom lies at a depth of 0.0 Å for Pt and 1.3 Å for Fe", "note": "The lattice lengths are the unstrained crystal's, and the bare levels the strained film's.", "bare_work_function_eV": 4.87}, "fit": "6 cells of FePt(100) on 2 of YGa₂(11-20), with [001] along [1-100], in 59.3 Å² and 96 atoms; the film is strained by +0.5% and −2.8% in the plane and +1.3% along its normal", "values": {"work_of_separation_J_per_m2": 3.9, "shortest_distance_across_A": 2.41, "contact_potential_eV": 0.48}, "standard_errors": {}, "definitions": {"work_of_separation_J_per_m2": "The energy to part the interface into two relaxed slabs, with the film still strained.", "shortest_distance_across_A": "The shortest distance between an atom of the substrate and one of the film.", "contact_potential_eV": "The film's work function less the substrate's, on the bare faces that join."}, "search": ["the learned potential PET-MAD, with D3's dispersion, relaxed 32 placings of 2 pairs of endings, and has a work of separation of 3.84 J/m² for this one", "YGa₂ ends, before relaxing and in one cell of its face, in YGa₂, YGa₂ at 2.1 Å", "FePt ends, before relaxing and in one cell of its face, in Pt, Fe at 1.4 Å, Pt at 2.7 Å", "FePt's (100) is (110) on the fcc-like axes that are often used for it", "the potential has no spin, and was given Cr in place of Fe", "in the search, ferromagnetic FePt kept its bulk's structure throughout"], "other_endings": ["in the same DFT with FePt ending in Fe, Pt at 1.4 Å, Fe at 2.7 Å, which ranks 1.27 J/m² behind: contact potential −0.52 eV and work of separation 2.39 J/m², with a bare work function of 3.87 eV for FePt and Fe–Ga nearest across (its joined cell's furthest atom, of Ga, moved 0.38 Å)"], "bonding": "shortest distance across 2.41 Å (Pt–Ga, the film's atom first); contacts within 1.17 times their covalent radii and 0.7 Å of both atoms' shortest: Pt–Ga 13.5 per nm² at 2.41–2.64 Å, Pt–Y 10.1 per nm² at 2.84–2.98 Å, Fe–Y 1.7 per nm² at 3.45 Å", "structure": {"cell_A": [[0.0, 7.212, 0.0], [-8.221, 0.0, 0.0], [0.0, 0.0, 38.4]], "symbols": "Y Ga Ga Y Ga Ga Y Ga Ga Y Ga Ga Y Ga Ga Y Ga Ga Y Ga Ga Y Ga Ga Y Ga Ga Y Ga Ga Y Ga Ga Y Ga Ga Fe Pt Fe Pt Fe Pt Fe Pt Fe Pt Fe Pt Fe Pt Fe Pt Fe Pt Fe Pt Fe Pt Fe Pt Fe Pt Fe Pt Fe Pt Fe Pt Fe Pt Fe Pt Fe Pt Fe Pt Fe Pt Fe Pt Fe Pt Fe Pt Fe Pt Fe Pt Fe Pt Fe Pt Fe Pt Fe Pt", "substrate_atoms": 36, "positions_from_the_learned_potential_A": [[-4.11, 3.6, 6.92], [-2.06, 1.26, 6.63], [-2.06, 5.94, 6.62], [-4.11, 7.21, 8.9], [-2.06, 4.85, 8.89], [-2.06, 2.37, 8.89], [-4.11, 3.6, 11.0], [-2.05, 1.21, 11.02], [-2.06, 6.0, 11.02], [-4.11, 0.0, 13.11], [-2.09, 4.81, 13.11], [-2.1, 2.4, 13.11], [-4.11, 3.61, 15.28], [-2.11, 1.2, 15.2], [-2.12, 6.01, 15.19], [-4.11, 0.0, 17.38], [-1.67, 4.81, 17.29], [-1.66, 2.41, 17.29], [-8.22, 3.6, 6.92], [-6.17, 1.26, 6.63], [-6.17, 5.94, 6.62], [-8.22, 7.21, 8.9], [-6.17, 4.85, 8.89], [-6.17, 2.37, 8.89], [-8.22, 3.6, 11.0], [-6.16, 1.21, 11.02], [-6.17, 6.0, 11.02], [-0.0, 0.0, 13.1], [-6.13, 4.81, 13.11], [-6.14, 2.4, 13.11], [-8.22, 3.61, 15.02], [-6.11, 1.21, 15.2], [-6.12, 6.01, 15.19], [-8.22, 7.21, 17.1], [-6.55, 4.81, 17.28], [-6.56, 2.41, 17.29], [-4.11, 0.01, 31.78], [-5.48, 1.81, 30.4], [-4.11, 0.01, 29.02], [-5.48, 1.81, 27.64], [-4.11, 0.01, 26.25], [-5.48, 1.81, 24.87], [-4.11, 0.01, 23.49], [-5.48, 1.81, 22.11], [-4.11, 0.01, 20.73], [-5.48, 1.81, 19.35], [-4.11, 3.61, 31.78], [-5.48, 5.41, 30.4], [-4.11, 3.61, 29.02], [-5.48, 5.41, 27.64], [-4.11, 3.61, 26.25], [-5.48, 5.41, 24.87], [-4.11, 3.61, 23.49], [-5.48, 5.41, 22.11], [-4.11, 3.61, 20.73], [-5.48, 5.41, 19.35], [-6.85, 0.01, 31.78], [-8.22, 1.81, 30.4], [-6.85, 0.01, 29.02], [-8.22, 1.81, 27.64], [-6.85, 0.01, 26.25], [-8.22, 1.81, 24.87], [-6.85, 0.01, 23.49], [-8.22, 1.81, 22.11], [-6.85, 0.01, 20.73], [-8.22, 1.81, 19.35], [-6.85, 3.61, 31.78], [-8.22, 5.41, 30.4], [-6.85, 3.61, 29.02], [-8.22, 5.41, 27.64], [-6.85, 3.61, 26.25], [-8.22, 5.41, 24.87], [-6.85, 3.61, 23.49], [-8.22, 5.41, 22.11], [-6.85, 3.61, 20.73], [-8.22, 5.41, 19.35], [-1.37, 0.01, 31.78], [-2.74, 1.81, 30.4], [-1.37, 0.01, 29.02], [-2.74, 1.81, 27.64], [-1.37, 0.01, 26.25], [-2.74, 1.81, 24.87], [-1.37, 0.01, 23.49], [-2.74, 1.81, 22.11], [-1.37, 0.01, 20.73], [-2.74, 1.81, 19.35], [-1.37, 3.61, 31.78], [-2.74, 5.41, 30.4], [-1.37, 3.61, 29.02], [-2.74, 5.41, 27.64], [-1.37, 3.61, 26.25], [-2.74, 5.41, 24.87], [-1.37, 3.61, 23.49], [-2.74, 5.41, 22.11], [-1.37, 3.61, 20.73], [-2.74, 5.41, 19.35]], "relaxed_positions_A": [[-4.11, 3.6, 6.92], [-2.06, 1.26, 6.63], [-2.06, 5.94, 6.62], [-4.11, 7.21, 8.9], [-2.06, 4.85, 8.89], [-2.06, 2.37, 8.89], [-4.11, 3.6, 11.0], [-2.05, 1.21, 11.02], [-2.06, 6.0, 11.02], [-4.11, 0.0, 13.12], [-2.06, 4.81, 13.11], [-2.06, 2.4, 13.11], [-4.11, 3.61, 15.29], [-2.1, 1.2, 15.19], [-2.1, 6.01, 15.19], [-4.11, -0.0, 17.38], [-1.82, 4.82, 17.32], [-1.82, 2.39, 17.32], [-8.22, 3.6, 6.92], [-6.17, 1.26, 6.63], [-6.17, 5.94, 6.62], [-8.22, 7.21, 8.9], [-6.17, 4.85, 8.89], [-6.17, 2.37, 8.89], [-8.22, 3.6, 11.0], [-6.16, 1.21, 11.02], [-6.17, 6.0, 11.02], [0.0, 0.0, 13.12], [-6.16, 4.81, 13.11], [-6.16, 2.4, 13.11], [-8.22, 3.61, 15.14], [-6.12, 1.2, 15.19], [-6.12, 6.01, 15.19], [-8.22, 7.21, 17.22], [-6.4, 4.82, 17.32], [-6.4, 2.39, 17.32], [-4.11, 0.0, 31.82], [-5.48, 1.8, 30.44], [-4.11, 0.0, 29.06], [-5.48, 1.8, 27.68], [-4.11, 0.0, 26.3], [-5.48, 1.8, 24.92], [-4.11, 0.0, 23.62], [-5.48, 1.76, 22.18], [-4.11, 0.0, 20.82], [-5.46, 1.7, 19.42], [-4.11, 3.61, 31.82], [-5.48, 5.41, 30.44], [-4.11, 3.61, 29.06], [-5.48, 5.41, 27.68], [-4.11, 3.61, 26.3], [-5.48, 5.41, 24.92], [-4.11, 3.61, 23.52], [-5.48, 5.46, 22.18], [-4.11, 3.61, 20.7], [-5.46, 5.51, 19.42], [-6.85, 0.0, 31.82], [-8.22, 1.8, 30.44], [-6.85, 0.0, 29.06], [-8.22, 1.8, 27.68], [-6.85, 0.0, 26.3], [-8.22, 1.8, 24.92], [-6.93, 0.0, 23.5], [-8.22, 1.88, 22.08], [-7.0, 0.0, 20.64], [-8.22, 2.03, 19.21], [-6.85, 3.61, 31.82], [-8.22, 5.41, 30.44], [-6.85, 3.61, 29.06], [-8.22, 5.41, 27.68], [-6.85, 3.61, 26.3], [-8.22, 5.41, 24.92], [-6.83, 3.61, 23.56], [-8.22, 5.33, 22.08], [-6.72, 3.61, 20.73], [-8.22, 5.18, 19.21], [-1.37, 0.0, 31.82], [-2.74, 1.8, 30.44], [-1.37, 0.0, 29.06], [-2.74, 1.8, 27.68], [-1.37, 0.0, 26.3], [-2.74, 1.8, 24.92], [-1.29, 0.0, 23.5], [-2.74, 1.76, 22.18], [-1.22, 0.0, 20.64], [-2.76, 1.7, 19.42], [-1.37, 3.61, 31.82], [-2.74, 5.41, 30.44], [-1.37, 3.61, 29.06], [-2.74, 5.41, 27.68], [-1.37, 3.61, 26.3], [-2.74, 5.41, 24.92], [-1.39, 3.61, 23.56], [-2.74, 5.46, 22.18], [-1.5, 3.61, 20.73], [-2.76, 5.51, 19.42]], "largest_force_eV_per_A": 0.045}, "run_times": ["structure search with the learned potential PET-MAD and D3 (96 atoms): 160 s on 16 vCPUs (AMD EPYC).", "r²SCAN+rVV10 relaxation of a slab in our DFT code, 6 runs (36 to 96 atoms): 47 to 2,550 s each on 16 vCPUs (Intel Xeon).", "r²SCAN+rVV10 single point of a slab in our DFT code, 2 runs (96 atoms): 474 to 595 s each on 60 vCPUs (Intel Xeon).", "r²SCAN+rVV10 single point of a slab in our DFT code, 3 runs (36 to 60 atoms): 57 to 360 s each on 16 vCPUs (AMD EPYC, Intel Xeon)."]}